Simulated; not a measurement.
{"material": "A free film of polar orthorhombic (Pca2₁) Hf0.5Zr0.5O2 with (101) faces, 8 layers of cations thick, at its crystal's own lattice, with 1 × (O replaced by NH) on each face of the cell", "series": ["A free film of polar orthorhombic (Pca2₁) Hf0.5Zr0.5O2 with (101) faces, 8 layers of cations thick, at its crystal's own lattice, with both faces ended alike. What changes is the ending.", "A free film of a compound in the phase polar orthorhombic (Pca2₁) with (101) faces, 8 layers of cations thick, at its crystal's own lattice, with 1 × (O replaced by NH) on each face of the cell. What changes is the compound.", "A free film of Hf0.5Zr0.5O2 with faces that come from the fluorite cube's {110}, 8 layers of cations thick, at its crystal's own lattice, with 1 × (O replaced by NH) on each face of the cell. What changes is the phase and its face.", "A free film of polar orthorhombic (Pca2₁) Hf0.5Zr0.5O2 with (101) faces, 8 layers of cations thick, at its crystal's own lattice, with n × (O replaced by NH) on each face of the cell. What changes is the number n."], "method": "Plane-wave PAW DFT in VASP 6.6.1, with static nuclei and a 600 eV cutoff, on a neutral periodic film of Zr8Hf8O30N2H2 with 14 Å of vacuum and a dipole correction. It was cut from the crystal's r²SCAN+rVV10 structure (indexed on a cell of 5.248, 5.039 and 5.061 Å at 90.0°, 90.2° and 90.0°), with a face of 5.039 × 7.304 Å at 90.0°. Hf and Zr fill alternate planes, which cross the film. Energies are on a 2×1 k-mesh that is shifted off Γ. Levels are on a 2×2 one with Γ, which can miss a band's edge, and so are HSE06's energies, as differences from r²SCAN+rVV10's. One-shot HSE06 is HSE06's energy and levels on r²SCAN+rVV10's orbitals, without self-consistency. There is no vibrational energy, substrate or electrode. The learned potential PET-MAD, with an electrostatic term of ours, relaxed 956 arrangements of a face on 1 cut of the crystal, with the inside held, and then 46 whole films. It also relaxed 3 starts made from the forms that like films take at another thickness or strain, in a smaller cell or in a like compound, or from its own with Hf and Zr exchanged. With steps from PET-MAD, r²SCAN+rVV10 relaxed 7 structures, and this is the lowest that keeps the phase. The others ended +0.00, +0.05, +0.14, +0.15, +0.19 and -0.63 eV from it. No larger cell was searched, and no other phase unless this film or a like one fell into it. Every atom was free, with no symmetry. The other functionals' values are single points on that structure and on its crystal's. By our own marks, a film keeps its phase if at most a twentieth of its middle layers' bonds break, as few are new, and as vectors they lie within 0.35 Å of the crystal's on average. A bond that moves by over 1.2 Å counts as broken.", "known_errors": ["We have no measured energy for this sort of ending.", "The crystals' ionisation energies in HSE06, one-shot or self-consistent, against 9 from photoemission on oxides and GaN: 7% off on average (our mark is 10%), and 3 are too large in size; the changes between them are 71% off (mark 50%), and 24 of 27 go the right way. This missed our marks.", "A search with twice the effort, from another seed, found a lower form, by over 0.02 J/m², in 3 of 34 films with an ending or moved ions that keep their phase. The largest gain was 0.09 J/m², or 8% of their mean surface energy.", "The records give the forms so found, but a film with no such start may have missed as much.", "With hydrogen on the faces, the levels depend on which of several nearly tied arrangements is lowest. In 33 of our first 94 watered films with several forms, those within 0.1 eV of each other differed by over 0.5 eV in the vacuum's step, and by up to 1.9 eV, or 30% of an ionisation energy.", "In PBEsol, Quantum ESPRESSO's energies for each area differ from VASP's by 1.1% on average, in 82 of our bare films.", "On average over the 306 of our bare Hf0.5Zr0.5O2 films that had both, one-shot HSE06 differs from self-consistent HSE06 by 0.2% in the energy for each area, +0.05 eV (+0.6%) in the ionisation energy and +0.13 eV (+2.4%) in the gap."], "doubts": ["Some of these results are doubtful; see the notes after them."], "thickness_at_the_crystal's_density_nm": 1.45, "r²SCAN+rVV10_phase": "Of the 81 bonds that its middle has as cut, it has broken 1, and it has made 1 new. As vectors they lie 0.19 Å from the crystal's. The coordination there is 6.5. So it keeps its phase. It is only metastable, as another film that was found lies 0.63 eV a cell (40 meV per cation) lower in r²SCAN+rVV10, at the same lattice. Of the 81 bonds that that one's middle has as cut, it has broken 18, and it has made 8 new. As vectors they lie 0.72 Å from the crystal's. The coordination there is 6.8. So it has left its phase, as it was cut. Of the compound's crystals that we calculated, each turned and strained to fit, the nearest to its middle is polar orthorhombic (Pca2₁), with the atoms a root-mean-square 0.08 Å off, and the next is non-polar orthorhombic (Pbcn), at 0.41 Å. So it may be the same phase turned or shifted.", "energies": {"about": "The film's energy over that of its crystal and the gases, for the area of its two faces, so it's their mean. The cell takes up 2 NH3 and gives off 2 H2O, as free molecules at 0 K.", "excess_energy_J_per_m2": {"r²SCAN+rVV10": 2.632, "r²SCAN": 2.393, "PBEsol": 2.206, "LDA": 2.426, "one-shot HSE06": 2.201, "HSE06": 2.194, "spread_as_percent_of_the_main_value": 17}, "the_compound's_usual_phase": "monoclinic (P2₁/c)", "the_film's_energy_over_that_phase's_crystal_and_the_gases_meV_per_cation": {"r²SCAN+rVV10": 794.5, "r²SCAN": 741.7, "PBEsol": 688.5, "LDA": 740.0, "one-shot HSE06": 698.2, "HSE06": 696.5}, "its_own_crystal's_part_of_that_meV_per_cation": {"r²SCAN+rVV10": 38.7, "r²SCAN": 54.6, "PBEsol": 55.2, "LDA": 43.3, "one-shot HSE06": 66.1, "HSE06": 66.5}, "coverage": "2.72 × (O replaced by NH) per nm²", "energy_of_the_change_from_the_bare_film_eV": {"for": "each (O replaced by NH)", "r²SCAN+rVV10": 0.977, "r²SCAN": 1.015, "PBEsol": 0.859, "LDA": 0.851, "one-shot HSE06": 0.915, "HSE06": 0.915, "methods_agree_on_the_sign": "yes"}}, "r²SCAN+rVV10_stress": {"about": "The film's stress beyond its crystal's, as the mean of its two faces. It's positive where a face would shrink, and x is along the cell's first axis.", "excess_stress_N_per_m": {"xx": -3.27, "yy": 1.65, "xy": -0.35}}, "r²SCAN+rVV10_polarisation": {"the_crystal's_bound_charge_by_formal_charges": "0.87 e on each face of the cell (38 μC/cm²), positive on the bottom", "cations'_mean_shift_against_the_anions_along_x_y_and_the_normal_A": {"in_the_crystal": [0.0, -0.211, -0.197], "in_the_film's_middle": [-0.014, -0.176, -0.061]}, "about_that_shift": "The film's is the crystal's, plus the mean change in each middle cation's offset from the centre of the 8 anions that are its nearest in the unstrained crystal.", "that_shift_in_the_middle_along_the_crystal's_as_percent_of_it": 59}, "levels_eV": {"the_top's_vacuum_over_the_bottom's": {"r²SCAN+rVV10": 1.6, "r²SCAN": 1.61, "PBEsol": 1.5, "LDA": 1.52, "HSE06": 1.69}, "about_the_edges": "Against the vacuum beside each face. The film's own edges are its last filled and first empty levels, wherever in the film they lie. The crystal's edges are those of the bulk, placed by the mean potential at the middle layers' cations, so they leave out surface states and confinement.", "the_film's_own_edges": {"r²SCAN+rVV10": {"top": {"ionisation_energy": 6.28, "electron_affinity": 3.35}, "bottom": {"ionisation_energy": 4.69, "electron_affinity": 1.75}, "gap": 2.94}, "one-shot HSE06": {"top": {"ionisation_energy": 6.98, "electron_affinity": 2.94}, "bottom": {"ionisation_energy": 5.38, "electron_affinity": 1.34}, "gap": 4.04}, "HSE06": {"top": {"ionisation_energy": 6.91, "electron_affinity": 3.05}, "bottom": {"ionisation_energy": 5.22, "electron_affinity": 1.36}, "gap": 3.86}}, "the_crystal's_edges": {"r²SCAN+rVV10": {"top": {"ionisation_energy": 6.99, "electron_affinity": 2.49}, "bottom": {"ionisation_energy": 5.4, "electron_affinity": 0.9}, "gap": 4.5}, "one-shot HSE06": {"top": {"ionisation_energy": 7.74, "electron_affinity": 2.02}, "bottom": {"ionisation_energy": 6.15, "electron_affinity": 0.43}, "gap": 5.72}, "HSE06": {"top": {"ionisation_energy": 7.71, "electron_affinity": 2.08}, "bottom": {"ionisation_energy": 6.02, "electron_affinity": 0.39}, "gap": 5.63}}, "change_in_the_crystal's_ionisation_energy_from_the_bare_film_as_the_faces'_mean": {"r²SCAN+rVV10": -0.47, "one-shot HSE06": -0.46, "HSE06": -0.49, "methods_agree_on_the_sign": "yes"}}, "r²SCAN+rVV10_structure": {"about": "Coordinations are Hoppe's effective ones, with their weighted bond lengths. An anion's charge is Bader's, with its hydrogens'. A face's anions are those down to 1.2 Å under its outer layer of cations.", "space_group_within_0.05_A": "P1", "its_cut_leaves_two_like_faces": false, "the_crystal": {"coordination": 6.8, "bond_A": 2.139, "bader_charge_e": 2.67, "anions": ["4 O on 3 cations at 2.11 Å, -1.33 e", "4 O on 4 cations at 2.18 Å, -1.34 e"]}, "layers_of_cations_from_the_top": {"coordination": [5.0, 6.3, 6.4, 6.5, 6.6, 6.6, 6.6, 5.1], "bond_A": [2.079, 2.138, 2.137, 2.128, 2.128, 2.131, 2.138, 2.072], "bader_charge_e": [2.56, 2.63, 2.65, 2.67, 2.67, 2.67, 2.63, 2.54]}, "spacings_between_them_A": [1.572, 1.91, 1.849, 1.848, 1.747, 2.03, 1.37], "their_changes_from_the_crystal's_percent": [-13.6, 5.0, 1.7, 1.7, -3.9, 11.6, -24.6], "each_face's_anions_and_any_foreign_ones_inside": {"top": ["1 O on 2 cations at 1.97 Å, -1.25 e", "3 O on 3 cations at 2.14 Å, -1.32 e", "1 OH on 2 cations at 2.23 Å, -0.71 e"], "bottom": ["1 NH on 3 cations at 2.28 Å, -1.19 e", "1 O on 2 cations at 2.00 Å, -1.26 e", "2 O on 3 cations at 2.12 Å, -1.32 e"], "inside": ["1 N on 4 cations at 2.11 Å, -1.66 e"]}, "cell_A": [[5.039, 0.0, 0.0], [0.0, 7.304, 0.0], [0.0, 0.0, 28.8]], "fractional_positions": {"H": "0.0813 0.9790 0.7565; 0.5462 0.3075 0.2435", "O": "0.8890 0.9792 0.7546; 0.5505 0.4753 0.7290; 0.0487 0.6018 0.7216; 0.4494 0.9941 0.7195; 0.0454 0.2302 0.6876; 0.4564 0.7250 0.6592; 0.9181 0.8548 0.6577; 0.9558 0.4968 0.6206; 0.5290 0.9837 0.5954; 0.0553 0.1024 0.5911; 0.4884 0.5208 0.5871; 0.0553 0.7544 0.5545; 0.4713 0.2468 0.5326; 0.9447 0.3650 0.5265; 0.5335 0.7788 0.5253; 0.9609 0.0119 0.4867; 0.5339 0.5074 0.4686; 0.4727 0.0339 0.4641; 0.0623 0.6279 0.4623; 0.0559 0.2806 0.4279; 0.4626 0.7680 0.4049; 0.5412 0.2849 0.4004; 0.9332 0.8818 0.3963; 0.9794 0.5398 0.3552; 0.5257 0.0259 0.3417; 0.4737 0.5324 0.3417; 0.0580 0.1503 0.3380; 0.9820 0.8159 0.2915; 0.4675 0.7797 0.2777; 0.8820 0.4198 0.2728", "Hf": "0.6958 0.2207 0.7177; 0.2506 0.4787 0.6705; 0.7397 0.7364 0.5992; 0.2661 0.9967 0.5359; 0.7349 0.2547 0.4725; 0.2768 0.5077 0.4096; 0.7141 0.7670 0.3427; 0.2687 0.0183 0.2887", "Zr": "0.7264 0.7456 0.7166; 0.2715 0.0085 0.6547; 0.7290 0.2712 0.5934; 0.2674 0.5281 0.5282; 0.7355 0.7868 0.4633; 0.2509 0.0476 0.4048; 0.7170 0.2985 0.3308; 0.1980 0.5561 0.2897", "N": "0.5168 0.2557 0.6549; 0.4145 0.2740 0.2690"}}, "notes_on_the_results": {"doubts": ["By formal charges, the crystal's polarisation and any moved ions leave over 11 μC/cm² on each face. So its energy and stress include those of the field and the changed polarisation throughout it, and aren't its faces' own.", "Any faces with which it leaves its phase are passed over, so its faces needn't be those that it has at other thicknesses.", "The bare film that its change counts from is only metastable, 0.21 J/m² over one that has left the phase, in r²SCAN+rVV10.", "No barrier towards the lower film was calculated, so this one may only rest on a shoulder on the way there."]}, "run_times": ["a crystal's r²SCAN+rVV10 relaxation in VASP, with steps from PET-MAD, 5 runs (12 to 24 atoms): 246 to 776 s each on 16 vCPUs (AMD EPYC, Intel Xeon).", "a search of the faces with the learned potential PET-MAD, 5 runs (48 to 50 atoms): 270 to 599 s each on 16 vCPUs (AMD EPYC, Intel Xeon).", "a film's r²SCAN+rVV10 relaxation in VASP, with steps from PET-MAD, 12 runs (48 to 50 atoms): 386 to 1,364 s each on 16 vCPUs (AMD EPYC, Intel Xeon).", "relaxations with the learned potential PET-MAD, 6 runs (48 to 50 atoms): 37 to 87 s each on 8 vCPUs (AMD EPYC, Intel Xeon).", "a film's single points in VASP, in r²SCAN+rVV10, r²SCAN, PBEsol and the LDA, with Bader's charges by critic2, 2 runs (48 to 50 atoms): 615 to 1,227 s each on 16 vCPUs (AMD EPYC).", "a film's one-shot HSE06 single point in VASP, after one in r²SCAN+rVV10, 2 runs (48 to 50 atoms): 607 to 612 s each on 16 vCPUs (AMD EPYC).", "a film's HSE06 single point in VASP, after one in r²SCAN+rVV10, 2 runs (48 to 50 atoms): 5,408 to 5,508 s each on 32 vCPUs (AMD EPYC, Intel Xeon).", "a crystal's single points in VASP, in r²SCAN+rVV10, r²SCAN, PBEsol and the LDA, with Bader's charges by critic2 (12 atoms): 143 s on 8 vCPUs (Intel Xeon).", "a crystal's one-shot HSE06 single point in VASP, after one in r²SCAN+rVV10, 3 runs (12 atoms): 174 to 288 s each on 8 vCPUs (AMD EPYC).", "a crystal's HSE06 single point in VASP, after one in r²SCAN+rVV10, 3 runs (12 atoms): 929 to 1,161 s each on 32 vCPUs (AMD EPYC).", "a crystal's single points in VASP, in r²SCAN+rVV10, r²SCAN, PBEsol and the LDA, with Bader's charges by critic2, 2 runs (12 atoms): 169 to 322 s each on 16 vCPUs (AMD EPYC).", "a molecule's r²SCAN+rVV10 relaxation in VASP, and its single points in the other functionals, 2 runs (3 to 4 atoms): 344 to 457 s each on 16 vCPUs (AMD EPYC, Intel Xeon)."]}